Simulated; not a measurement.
{"formula": "HfRhAu", "space_group": "I4mm", "property": "electric field gradients and quadrupole couplings", "method": {"name": "r²SCAN", "program": "dft", "known_error": "These runs use's own PAW data, which differ from the ground state's."}, "notes": ["The gradients are for atoms at rest. Vzz is the tensor's principal value of largest size. A coupling is the size of eQVzz/h, for the isotope's tabulated quadrupole moment Q (Stone, IAEA, INDC(NDS)-0833, 2021).", "Spin–orbit coupling is left out, which can move the gradients at and beside Hf and Au. In our tests it moved some heavy elements' by next to nothing, and Bi's in Bi₂Se₃ by over half."], "caution": "Some of these results are doubtful; see the notes after them.", "structure": {"cell": {"a": 3.405, "c": 8.925}, "sites": [["Hf", "2a", 0, 0, 0], ["Rh", "2a", 0, 0, 0.3557], ["Au", "2a", 0, 0, 0.675]], "relaxed_in": "r²SCAN", "starting_structure": "a calculated one from the Open Quantum Materials Database"}, "values": {"sites": {"Hf": {"Vzz_1e21_V_per_m2": 7.3, "asymmetry": 0.0, "isotope": "177Hf", "quadrupole_coupling_size_MHz": 595, "highest_NQR_line_MHz": 127}, "Rh": {"Vzz_1e21_V_per_m2": -14.6, "asymmetry": 0.0}, "Au": {"Vzz_1e21_V_per_m2": -25.8, "asymmetry": 0.0, "Vzz_axis": "along c (along its bonds to Hf and Rh)", "isotope": "197Au", "quadrupole_coupling_size_MHz": 341, "highest_NQR_line_MHz": 171}}}, "ground_state": {"method": "r²SCAN", "program": "dft", "energy_above_hull_meV_per_atom": 37, "magnetic_order": "none"}, "notes_on_the_results": {"notes": ["By Löwdin's projections in the DFT code, Au's d orbitals hold 9.56 electrons, and dxy + dx²−y² − (dxz + dyz)/2 − dz² is +0.04, with z along the axis of Vzz. These counts move charge from anions to cations, so they compare only between sites with like neighbours, and to about 0.03 electron. A positive imbalance makes Vzz more positive, but uneven p orbitals, which aren't counted, often outweigh it.", "The gradient at Au is less sure than the known error says. Those of linear gold(I) were 11 to 38% too small, and those of square-planar gold(III) up to 1.9 mm/s off, most of all where the measured one is near zero.", "At Hf and Rh, a coarser mesh of k-points may change the gradient by up to a quarter, or by 0.04 × 10²¹ V/m² where it is small."]}, "run_times": {"this_property": ["r²SCAN single point with electric field gradients (3 atoms, 19,773 k-points): 3.3 min on 4 vCPUs (Intel Xeon).", "r²SCAN single point with electric field gradients on a coarser k-mesh as a check (3 atoms, 7,776 k-points): 36 s on 4 vCPUs (Intel Xeon).", "r²SCAN single point (3 atoms, 4,000 k-points): 45 s on 4 vCPUs (Intel Xeon).", "Together these used 18 vCPU-minutes."]}}